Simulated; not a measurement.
{"formula": "Ca2Bi2O5", "space_group": "P2_1/c", "property": "dielectric response", "method": {"name": "r²SCAN perturbation theory, at 0 K", "program": "dft", "known_error": "In our tests of r²SCAN on salts of Pb or Bi, without spin–orbit coupling, no electronic permittivity under 10 was compared with a measurement."}, "notes": ["The indices and the reflectance, at normal incidence, hold well below the gap and above the vibrations, and the polarisability is by Clausius and Mossotti's relation. A single permittivity is a mean over directions, and the single index and the reflectance follow from the mean electronic permittivity. The principal indices are listed lowest first, and the birefringence is their spread.", "Tensors have x along a and y in the plane of a and b, and a Born tensor is that of the atom at its site's listed position, with a row for each direction of the field. An element's sites are numbered in the structure's order.", "The listed frequencies are harmonic, at Γ and transverse, with each degenerate set given once, and a negative one is imaginary. Stability away from Γ wasn't calculated.", "The remaining notes are on the crystal's structure and ground state.", "With spin–orbit coupling a gap in r²SCAN is usually too narrow, so it needn't be nearer the real one than the gap without."], "caution": "Some of these results are doubtful; see the notes after them.", "values": {"static_permittivity": null, "electronic_permittivity": 4.9, "ionic_permittivity": null, "refractive_index": 2.21, "principal_refractive_indices": [2.079, 2.179, 2.374], "birefringence": 0.295, "reflectance_below_the_gap": 0.143, "electronic_polarisability_Å3_per_formula_unit": 19.2, "static_permittivity_tensor": null, "electronic_permittivity_tensor": [[4.46, 0, -0.39], [0, 4.75, 0], [-0.39, 0, 5.5]], "born_charges_e": [{"site": "Ca", "mean": 2.58, "tensor": [[2.88, 0.01, 0.05], [0.12, 2.49, 0.27], [0.09, -0.04, 2.39]]}, {"site": "Bi", "mean": 3.64, "tensor": [[3.05, 0.04, -0.81], [0.65, 3.64, -0.77], [-0.93, -0.45, 4.24]]}, {"site": "O1", "mean": -2.8, "tensor": [[-2.36, 0.98, 1.43], [0.91, -2.47, -0.48], [1.36, -0.71, -3.57]]}, {"site": "O2", "mean": -2.59, "tensor": [[-2.32, 0.22, 0.28], [0.3, -2.36, 0.81], [0.2, 0.71, -3.09]]}, {"site": "O3", "mean": -2.24, "tensor": [[-2.42, -0.67, -0.23], [-0.63, -2.53, -0.32], [-0.05, 0, -1.76]]}], "infrared_active_frequencies_cm-1": [-42, -39, 69, 88, 96, 118, 130, 142, 153, 173, 187, 206, 212, 235, 242, 294, 305, 324, 331, 365, 379, 442, 462, 501, 506, 586, 596], "permittivity_that_each_adds": null, "other_optical_frequencies_cm-1": [63, 79, 90, 92, 102, 139, 153, 173, 183, 188, 193, 253, 267, 274, 281, 305, 319, 322, 376, 412, 483, 499, 588, 609], "highest_polar_longitudinal_frequency_cm-1": 649}, "structure": {"cell": {"a": 7.034, "b": 6.665, "c": 6.243, "beta": 104.15}, "sites": [["Ca", "4e", 0.3892, 0.0811, 0.2093], ["Bi", "4e", 0.1235, 0.6187, 0.2297], ["O", "2a", 0, 0, 0], ["O", "4e", 0.3104, 0.6779, 0.9396], ["O", "4e", 0.3339, 0.1041, 0.8197]], "relaxed_in": "r²SCAN", "starting_structure": "a guess, made by putting other elements into another crystal's structure, and relaxing or resizing it with learned potentials"}, "ground_state": {"method": "r²SCAN", "program": "dft", "energy_above_hull_meV_per_atom": 51, "magnetic_order": "none"}, "notes_on_the_results": {"notes": ["The static permittivity is too unsure to count as a result. A vibration at Γ is imaginary, at 42i cm⁻¹, so in r²SCAN the crystal would distort, unless zero-point motion or heat holds it. The ions' response holds only at a minimum. Moving the atoms along the vibration at 42i cm⁻¹ would lower the space group to P2_1. From the electrons and the real vibrations alone, the static permittivity would be 25.3 along b, and from 10.0 to 32.4 in the plane of a and c, with a mean of 22.6. That leaves out a polar vibration that came out imaginary or at zero, so a real crystal's value may be far higher for a field along that vibration's dipole.", "The lowest optical vibration's kinetic energy is 52% O, 32% Ca and 16% Bi, and the highest one's 95% O.", "By site, the lowest vibration's kinetic energy is 42% O1, 32% Ca and 16% Bi.", "The structure's symmetry forbids piezoelectricity.", "The remaining notes are on the crystal's structure and ground state.", "Another structure of this formula, one from the Materials Project in space group P-1, lies 44 meV per atom below the crystal.", "Without spin–orbit coupling, a wide gap in r²SCAN of an oxide of Bi is typically within about 10% of the measured edge of absorption."]}, "run_times": {"this_property": ["r²SCAN DFPT Γ-point phonons, permittivity and Born charges with their ground state (18 atoms, 60 k-points, further k-points of its own for the field's response): 74 s on 16 vCPUs (AMD EPYC)."]}}